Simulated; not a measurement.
{"formula": "RbFeMo2O8", "space_group": "P-3m1", "property": "the electronic and static permittivities, Born charges and optical vibrations at Γ", "method": {"name": "the dielectric response, starting from the crystal as relaxed in r²SCAN+D3", "program": "our DFT code", "run_in": "r²SCAN+D3, with HSE06's ε∞", "as_run": ["Our DFT code calculated the vibrations at Γ and the Born charges in r²SCAN+D3, from the forces and the Berry phases with atoms moved, for the relaxed crystal, in its magnetic order and averaged over that order's domains. Perturbation theory here doesn't take that functional with spin, so the electronic permittivity is HSE06's, on the same structure. In our tests HSE06's electronic permittivity was 5% below the measured one in MnO, and 7 to 25% below PBEsol+U's in four oxides."], "by_quantity": ["birefringence: HSE06, on the structure from r²SCAN+D3, of the electrons alone, at long wavelengths; in size", "electronic permittivity: HSE06, on the structure from r²SCAN+D3", "refractive index: HSE06, on the structure from r²SCAN+D3, of the electrons alone, at long wavelengths"], "in_general": "Perturbation theory gives the electronic permittivity and, except in most magnets, the Born charges. Where it can't take the ground state's functional, another stands in. Harmonic vibrations give the ions' part. Against measurements, r²SCAN's electronic permittivity was typically 5% off (HSE06's 2%), at worst 31% high or 66% low, and the top frequency 3%. Across 120 crystals, r²SCAN's static permittivity was typically 4% off below 20, and 21% above. Our DFT code gives the electrons' response and force constants. A repeat uses VASP. Our own scripts take slopes where runs give only forces or Berry phases, impose symmetry and sum rules, find the modes, and apply Gonze and Lee's formulas."}, "notes": ["Our DFT code calculated the vibrations at Γ and the Born charges in r²SCAN+D3, from the forces and the Berry phases with atoms moved, for the relaxed crystal, in its magnetic order and averaged over that order's domains. Perturbation theory here doesn't take that functional with spin, so the electronic permittivity is HSE06's, on the same structure. In our tests HSE06's electronic permittivity was 5% below the measured one in MnO, and 7 to 25% below PBEsol+U's in four oxides."], "caution": "Some of these results are doubtful; see the notes after them.", "structure": {"cell": {"a": 5.724, "c": 7.626}, "sites": [["Rb", "1a", 0, 0, 0], ["Fe", "1b", 0, 0, 0.5], ["Mo", "2d", "1/3", "2/3", 0.276], ["O", "2d", "1/3", "2/3", 0.0502], ["O", "6i", 0.1621, 0.8379, 0.3465]], "relaxed_in": "r²SCAN+D3", "starting_structure": "a calculated one from the Materials Project"}, "values": {"electronic_permittivity": "3.17 (in HSE06, on the structure from r²SCAN+D3)", "static_permittivity": 9.4, "refractive_index": "1.779 (in HSE06, on the structure from r²SCAN+D3)", "birefringence": "0.113 (in HSE06, on the structure from r²SCAN+D3)", "lowest_optical_vibration_at_Γ_in_cm⁻¹": "-25 (in r²SCAN+D3)", "highest_vibration_at_Γ_without_the_longitudinal_shift_in_cm⁻¹": "972 (in r²SCAN+D3)", "highest_vibration_at_Γ_with_the_longitudinal_shift_in_cm⁻¹": 972}, "notes_on_the_results": {"notes": ["Electronic permittivity ε∞, with the ions held: 3.30 in the plane of a and b and 2.90 along c, with a mean of 3.17. Well below the gap and above the vibrations, the mean gives a refractive index of 1.779, and the birefringence is 0.113, with the lower index for a field along c.", "Born charges in e, as means over directions: Rb +1.28, Fe +5.38 (principal values +4.03, +6.06 and +6.06), Mo +4.35 (principal values +3.65, +4.71 and +4.71), O1 −1.32 (principal values −2.70, −0.62 and −0.62), O2 −2.12 (principal values −4.77, −0.81 and −0.78).", "Static permittivity, with the ions free and the cell held: 11.1 in the plane of a and b and 5.90 along c, with a mean of 9.39. Of the 6.22 that the ions add to the mean, 3.11 comes from the vibration at 224 cm⁻¹ (kinetic energy 75% Fe and 22% O) and 0.98 from that at 786 cm⁻¹ (79% O and 20% Mo). No mean frequency of the polar vibrations is given, since the lowest vibration came out imaginary.", "Optical vibrations at Γ, without the longitudinal shift, run from 25i to 972 cm⁻¹, and number 33. The lowest one's kinetic energy is 100% O, and the highest one's 100% O. With the field that a long polar wave brings, the polar vibrations reach 968 cm⁻¹ at most, so the highest frequency is still the 972 of one that isn't polar.", "The lowest frequency is too near zero to tell whether the crystal would distort, since for such a vibration a real one under 32 cm⁻¹ can't be told from an imaginary one.", "By site, the lowest vibration's kinetic energy is 100% O2.", "For comparison, the crystal was relaxed again and calculated wholly in PBEsol, with a U of 3.5 eV on Fe and 4.38 eV on Mo, without dispersion forces. Its volume there is 2.7% smaller. That gives a mean electronic permittivity of 3.72 and a static one of 9.65, with the lowest vibration at 17 cm⁻¹."], "on_the_method": {"caveats": ["No mean frequency of the polar vibrations is given, since the lowest vibration came out imaginary.", "The lowest frequency is too near zero to tell whether the crystal would distort, since for such a vibration a real one under 32 cm⁻¹ can't be told from an imaginary one.", "D3's coefficients change steeply with this crystal's size, which may have given it a false cell, energy, modulus or magnetic order."]}}, "run_times": {"this_calculation": ["Our DFT code, r²SCAN+D3 finite-difference Γ-point phonons with their ground state (24 atoms, 45 k-points, spin-polarised): 34 min on 16 vCPUs (AMD EPYC).", "Our DFT code, r²SCAN+D3 single point with Berry-phase polarisation, 23 runs (24 atoms, 5×5×5 k-mesh, spin-polarised): 1.8 to 8.4 min each on 16 vCPUs, summing to 78 min.", "Our DFT code, HSE06 single point (24 atoms, 12 k-points, spin-polarised): 22 s on 16 vCPUs (AMD EPYC).", "Our DFT code, HSE06 DFPT permittivity and Born charges with their ground state (24 atoms, 12 k-points, spin-polarised): 30 min on 32 vCPUs (AMD EPYC).", "Our DFT code, PBEsol+U single point (24 atoms, 24 k-points, spin-polarised): 11 s on 4 vCPUs (AMD EPYC).", "Our DFT code, PBEsol+U single point (24 atoms, 108 k-points, spin-polarised): 24 s on 16 vCPUs (AMD EPYC).", "Our DFT code, PBEsol+U relaxation (24 atoms, 24 k-points, spin-polarised, 6 steps): 8 s on 16 vCPUs (AMD EPYC).", "Our DFT code, PBEsol+U single point with band energies, 2 runs (24 atoms, 108 k-points, spin-polarised): 19 s (bands at 75 k-points) and 20 s (bands at 41 k-points) on 16 vCPUs (AMD EPYC).", "Our DFT code, PBEsol+U DFPT Γ-point phonons, permittivity and Born charges with their ground state (24 atoms, 45 k-points, 96-point k-mesh for the field's response in a reduced basis, spin-polarised): 20 min on 16 vCPUs (AMD EPYC).", "Together these used 52 vCPU-hours."]}}